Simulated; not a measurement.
{"formula": "Zn2GeO4", "space_group": "P4_122", "property": "refractive index and optical absorption", "method": {"name": "r²SCAN by independent particles, moved to HSE06's gap, without excitons, local fields, phonons or spin–orbit coupling", "program": "dft", "known_error": "In our tests on 54 crystals with direct gaps over 1.2 eV, it missed the refractive index measured below the gap by 3% on average, while Abbe numbers were about a quarter too high, and absorption near the edge was often only half the measured."}, "notes": ["The onsets share the error of HSE06's gap. In our tests on 31 oxides and halides of Zn, Cd, Ga, In, Ge, Sn or Sb, HSE06's gap was nearly always narrower than the measured one, by 0.55 eV on average.", "The remaining notes are on the crystal's structure and ground state.", "The gap of an oxide of Zn, Cd, In or tetravalent Sn in r²SCAN is often half the real one."], "values": {"refractive_index_at_long_wavelengths": 1.89, "electronic_permittivity": 3.59, "refractive_index_at_589_nm": 1.92, "birefringence_at_long_wavelengths": 0.002, "birefringence_at_589_nm": 0.002, "abbe_number": 42, "onset_of_direct_absorption_at_1_per_μm_eV": 4.48, "onset_above_band_gap_eV": 0.74, "onset_of_direct_absorption_at_10_per_μm_eV": 5.13, "direct_absorption_at_589_nm_per_μm": 0, "efficiency_of_an_ideal_solar_cell_0.5_μm_thick_by_direct_absorption_percent": 0.0}, "measured": ["Measured on Zn2GeO4 (hexagonal, R-3): refractive index 1.802 (at 589 nm, along c).", "Measured on Zn2GeO4 (R-3): refractive index 1.802 (at 589 nm, greatest principal value)."], "structure": {"cell": {"a": 5.935, "c": 8.256}, "sites": [["Zn", "4a", 0, 0.2427, 0], ["Zn", "4c", 0.2513, 0.2513, 0.375], ["Ge", "4b", 0.5, 0.2476, 0], ["O", "8d", 0.0326, 0.271, 0.7466], ["O", "8d", 0.2707, 0.4816, 0.9805]], "relaxed_in": "r²SCAN", "starting_structure": "a calculated one from the Open Quantum Materials Database"}, "ground_state": {"method": "r²SCAN", "program": "dft", "energy_above_hull_meV_per_atom": 0, "magnetic_order": "none"}, "notes_on_the_results": {"notes": ["Every transition is moved up by 1.32 eV, which makes the least direct gap 3.76 eV, as in HSE06. That is also its band gap, to within 0.02 eV.", "The transition across r²SCAN's least direct gap, at Γ, is weak: its Kane energy 2|p|²/m is 0.13 eV, as a mean over polarisations (0.20 across c and 0.01 along c). That is summed over the 4 transitions within about 0.03 eV of the lowest. The first transition at that point whose mean Kane energy is 1 eV or more lies 0.79 eV higher.", "Direct absorption that is under 1 per μm, but can still matter in a thick piece, begins at the least direct gap of 3.76 eV.", "Some polarisation reaches 1 per μm at 4.43 eV, and at 4.52 eV all of them do, a spread of 0.09 eV. By axis, it is first reached at 4.43 eV across c and 4.52 eV along c."]}, "run_times": {"this_property": ["HSE06 single point with band energies (28 atoms, 32 k-points, bands at 1 k-point): 66 s on 16 vCPUs (AMD EPYC).", "r²SCAN single point with independent-particle optics, 2 runs (28 atoms, 64 k-points): 45 s (1 k-point for the optics, 38 empty bands) and 13 min (70 empty bands) on 4 vCPUs (AMD EPYC).", "Together these used 74 vCPU-minutes."]}}